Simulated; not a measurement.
{"formula": "Ca5SeS4", "space_group": "C2/m", "property": "effective masses", "method": {"name": "r²SCAN without spin–orbit coupling or phonons, as the bare bands' conductivity masses, averaged over each edge's carriers at 300 K", "program": "The DFT code and BoltzTraP2 26.3.1", "known_error": "In our tests against HSE06 with spin–orbit coupling, r²SCAN's mean masses were 8% off for the electrons of 12 semiconductors and 13% off for the holes of nine, which were mostly too light."}, "notes": ["A carrier's mass is the harmonic mean over directions.", "The distance to the next band is the least at one k-point, among the states within 0.1 eV of the edge.", "Coordinates of k are in the reciprocal axes of the conventional cell.", "The remaining notes are on the crystal's structure and ground state.", "The gap in r²SCAN is typically 20 to 30% too narrow, by our tests."], "values": {"electron_mass_mₑ": 0.43, "electron_density_of_states_mass_mₑ": 1.1, "effective_density_of_conduction_states_at_300_K_per_cm3": 2.8e+19, "conduction_bottom_at": "zone-boundary point k = (0.5, 0.5, 0)", "distance_to_the_next_conduction_band_eV": 1.17, "hole_mass_mₑ": 0.8, "hole_masses_by_direction_mₑ": {"along b": 0.52, "at 20° from a": 0.98, "at 20° from the normal to the ab plane": 1.3}, "hole_density_of_states_mass_mₑ": 0.88, "effective_density_of_valence_states_at_300_K_per_cm3": 2.1e+19, "valence_top_at": "Γ", "distance_to_the_next_valence_band_eV": 0.0}, "structure": {"cell": {"a": 13.471, "b": 4.06, "c": 9.952, "beta": 119.5}, "sites": [["Ca", "2a", 0, 0, 0], ["Ca", "4i", 0.2022, 0, 0.805], ["Ca", "4i", 0.3968, 0, 0.6038], ["Se", "2c", 0, 0, 0.5], ["S", "4i", 0.2004, 0, 0.298], ["S", "4i", 0.4006, 0, 0.0993]], "relaxed_in": "r²SCAN", "starting_structure": "a calculated one from the Alexandria database"}, "ground_state": {"method": "r²SCAN", "program": "dft", "energy_above_hull_meV_per_atom": 6, "magnetic_order": "none"}, "run_times": {"this_property": ["r²SCAN single point with band energies, 2 runs (10 atoms, 48 k-points): 11 s (bands at 40 k-points) and 20 s (bands at 69 k-points) on 4 vCPUs (AMD EPYC).", "r²SCAN single point with band energies, 4 runs (10 atoms, 48 k-points): from 8 s to 12 s (both of those: bands at 320 k-points) on 16 vCPUs (AMD EPYC), summing to 43 s.", "BoltzTraP2, band interpolation and Boltzmann transport (10 atoms, 4 bands, 622 irreducible k-points): 33 s on 4 vCPUs (AMD EPYC).", "Together these used 16 vCPU-minutes."]}}